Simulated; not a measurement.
{"material": "amorphous Sb₅₈Se₂₇S₁₅", "family": "infrared chalcogenide glasses", "design": {"base": "Sb", "second": "S", "second_percent": 15, "third": "Se", "third_percent": 27, "fourth": null, "fourth_percent": 0}, "nominal_atomic_percent": {"S": 15.0, "Sb": 58.0, "Se": 27.0}, "method": "One cell of this glass, which learned potentials quenched from the melt and DFT then relaxed. One cell's values scatter about the glass's. The melts were cooled under a load, which was chosen to bring six trial glasses near their measured densities. So fast a quench leaves more disorder than a real glass has, and the composition may really crystallise or unmix. VASP then calculated the cells in r²SCAN+rVV10 at one k-point, without spin. A cell counts as relaxed if no force is over 0.15 eV/Å. A learned potential proposes how the ions follow a strain or a field, and directions in which it slides are pinned. That can leave one cell's modulus a fifth too high. The moduli are Voigt's averages, an upper bound. Neighbours are counted within 0.4 Å of the sum of their covalent radii but not across four-membered rings, and their means are over the atoms. The mean bond length averages each kind of bond's median. The formation energy is from the elements' crystals and molecules, whose runs had their own cutoff and k-meshes, with no correction. The electrons' responses are plain r²SCAN's. The spectrum is of independent electrons on a finer mesh, with the empty bands raised by HSE06's shift. Tauc's line is fitted where α is 100,000 to 400,000 per cm. The index is at 1550 nm, from that spectrum alone. The index leaves out the defects' absorption, below the Tauc gap or under 0.25 eV in r²SCAN. A nearly gapless cell's index can be a fifth from the others'.", "check_against_measurements": {"summary": "Against measurements on chalcogenide films and glasses, this method's mean error, and its root-mean-square error in a change, were: density 3% low and 4% (32 cases, and 1 with no value); Young's modulus 14% low and 20% (32 cases); index 7% high and 11% (18 cases); dielectric constant κ 4% high and 24% (8 cases, and 2 with no value); Tauc gap 22% low and 29% (27 cases). Over amorphous materials of all sorts, they were 1% high and 2% for 50 bond lengths, and 1% high and 13% for 53 coordination numbers. Between like materials the Tauc gap did no better than predicting no change. There were too few cases to judge dielectric constant κ. No formation energy or thermal conductivity was compared.", "properties": {"density": {"bar": "met", "least_change_taken_as_resolved": "10%"}, "Young's modulus": {"bar": "missed, with an error in a change of 20%, against a bar of 13% and 44% for predicting no change", "least_change_taken_as_resolved": "22%"}, "refractive index": {"bar": "missed, with an error in a change of 11%, against a bar of 3.5% and 22% for predicting no change", "least_change_taken_as_resolved": "13%"}, "mean bond length": {"bar": "missed, with an error in a change of 2.7% among films, against a bar of 2% and 22% for predicting no change", "least_change_taken_as_resolved": "4%"}, "mean coordination number": {"bar": "missed, with an error in a change of 13% (15% among films), against a bar of 10% and 69% for predicting no change", "least_change_taken_as_resolved": "17%"}}, "failed": {"Tauc gap, between like materials": "an error in a change of 29%, against a bar of 9% and 24% for predicting no change"}}, "atoms_in_the_cell": {"S": 15, "Sb": 58, "Se": 27}, "density_g_per_cm3": 5.368, "youngs_modulus_gpa": 24.331, "mean_coordination": 2.7, "mean_bond_length_angstrom": 2.718, "formation_energy_ev_per_atom": -0.083, "refractive_index": 4.494, "tauc_gap_ev": 0.522, "bulk_modulus_gpa": 20.72, "shear_modulus_gpa": 9.327, "hse06_gap_between_levels_at_gamma_ev": 0.951, "failures": ["It gave no response to a field. The electrons didn't reach self-consistency."], "structure_from_the_learned_potential": {"cubic_cell_side_angstrom": 14.297, "positions_angstrom": {"S": [[9.229, 8.038, 1.666], [7.635, 5.178, 5.374], [2.475, 4.276, 13.019], [8.414, 10.587, 4.143], [1.933, 8.168, 13.208], [7.295, 1.612, 4.793], [0.515, 11.296, 11.586], [6.072, 6.426, 2.397], [7.057, 11.657, 1.054], [0.437, 11.029, 1.173], [3.961, 8.171, 4.281], [3.764, 11.34, 13.741], [6.342, 8.461, 13.878], [10.887, 7.769, 10.487], [12.466, 8.361, 13.873]], "Sb": [[13.067, 9.46, 10.727], [12.695, 11.273, 14.084], [11.151, 2.204, 3.498], [10.393, 0.146, 0.536], [10.252, 7.907, 13.116], [7.447, 12.169, 7.181], [1.952, 0.358, 6.354], [14.072, 8.824, 8.052], [2.622, 13.458, 10.921], [13.163, 13.926, 1.06], [12.444, 1.528, 7.397], [8.423, 0.322, 10.731], [0.03, 3.786, 7.326], [4.178, 6.46, 11.349], [8.071, 1.959, 7.104], [11.482, 11.29, 6.585], [9.037, 9.899, 10.158], [2.096, 6.593, 4.471], [3.669, 9.358, 2.119], [6.533, 3.871, 3.633], [13.412, 5.615, 0.662], [12.802, 0.981, 11.316], [3.522, 2.063, 13.293], [7.552, 1.928, 14.267], [9.676, 13.985, 3.856], [10.488, 3.254, 6.138], [11.442, 5.322, 9.805], [7.927, 6.04, 0.818], [1.074, 12.289, 4.952], [2.401, 2.749, 9.283], [4.181, 12.688, 2.101], [4.633, 0.999, 5.306], [5.579, 0.009, 7.847], [0.991, 8.662, 1.291], [12.038, 5.593, 6.932], [0.745, 0.359, 9.042], [3.446, 10.948, 5.981], [0.68, 3.577, 11.473], [6.241, 4.58, 7.342], [5.635, 8.91, 7.958], [10.707, 13.399, 12.094], [11.336, 11.489, 9.524], [4.604, 1.28, 10.56], [7.102, 9.457, 2.188], [12.474, 8.334, 3.295], [9.787, 13.856, 6.814], [8.602, 8.287, 4.951], [3.685, 2.155, 1.925], [4.268, 6.968, 0.637], [14.155, 11.666, 7.483], [2.36, 6.169, 9.044], [2.637, 10.105, 11.835], [6.19, 10.834, 13.171], [11.313, 8.425, 5.948], [0.882, 2.592, 4.843], [12.075, 12.431, 3.337], [7.854, 5.229, 11.375], [11.76, 2.479, 13.699]], "Se": [[4.198, 3.579, 5.978], [0.556, 8.763, 4.36], [1.404, 0.462, 12.872], [8.907, 2.905, 12.142], [10.754, 11.07, 1.561], [13.195, 0.916, 4.534], [5.738, 3.757, 14.173], [5.175, 12.325, 4.578], [11.103, 5.055, 13.822], [2.238, 5.621, 2.107], [2.167, 0.063, 2.495], [5.544, 4.421, 10.492], [11.231, 2.254, 9.653], [3.819, 12.342, 8.18], [13.832, 2.97, 0.888], [5.745, 0.549, 1.877], [9.417, 10.433, 12.72], [2.25, 8.81, 8.841], [8.898, 5.005, 9.045], [7.442, 12.131, 9.85], [0.196, 6.026, 10.688], [4.609, 6.677, 7.128], [6.728, 14.207, 12.675], [8.789, 4.013, 2.269], [8.16, 8.395, 7.525], [12.581, 5.745, 3.165], [5.863, 8.36, 10.493]]}}, "structure_relaxed_by_dft": {"cubic_cell_side_angstrom": 14.411, "positions_angstrom": {"S": [[9.241, 8.251, 1.642], [7.512, 5.293, 5.672], [2.751, 4.299, 13.021], [8.274, 10.682, 4.178], [1.795, 8.335, 13.337], [7.447, 1.744, 4.868], [0.546, 11.743, 11.97], [6.092, 6.532, 2.388], [7.13, 11.716, 0.982], [0.55, 11.222, 1.245], [3.785, 8.072, 4.335], [3.825, 11.321, 13.933], [6.357, 8.482, 13.959], [10.954, 7.944, 10.522], [12.435, 8.475, 14.016]], "Sb": [[12.911, 9.535, 10.562], [13.213, 11.596, 13.953], [11.472, 2.187, 3.621], [10.244, 13.771, 0.547], [10.296, 8.015, 13.194], [7.132, 12.387, 7.385], [2.123, 0.09, 6.446], [14.001, 8.813, 7.947], [2.875, 13.548, 11.011], [13.104, 14.156, 1.01], [12.42, 1.388, 7.48], [8.537, 0.282, 10.868], [0.073, 3.42, 7.587], [4.193, 6.569, 11.471], [8.091, 2.026, 7.253], [11.331, 11.135, 6.447], [8.987, 9.998, 10.195], [1.886, 6.526, 4.43], [3.643, 9.36, 2.228], [6.713, 3.982, 3.769], [13.67, 5.85, 0.403], [12.82, 1.138, 11.639], [3.841, 2.112, 13.418], [7.89, 2.014, 0.007], [9.817, 14.2, 3.939], [10.725, 3.364, 6.167], [11.642, 5.255, 9.829], [8.032, 6.121, 0.911], [1.065, 12.188, 4.976], [2.677, 2.754, 9.334], [4.144, 12.867, 2.142], [4.66, 0.971, 5.256], [5.704, 0.421, 7.871], [0.956, 8.809, 1.316], [12.578, 5.516, 7.007], [1.018, 0.357, 9.132], [3.509, 10.925, 6.048], [0.911, 3.432, 11.602], [5.931, 4.473, 7.4], [5.48, 8.948, 8.026], [10.857, 13.422, 12.095], [11.215, 11.634, 9.357], [4.866, 1.274, 10.628], [7.103, 9.567, 2.183], [12.388, 8.416, 3.283], [9.67, 13.916, 6.911], [8.413, 8.371, 4.982], [3.862, 2.17, 1.944], [4.294, 7.042, 0.658], [14.018, 11.649, 7.388], [2.239, 6.215, 9.24], [2.546, 10.291, 12.048], [6.22, 10.831, 13.238], [11.147, 8.246, 5.914], [1.052, 2.465, 5.056], [12.213, 12.556, 3.275], [8.056, 5.286, 11.474], [11.948, 2.543, 14.147]], "Se": [[4.074, 3.63, 5.742], [0.392, 8.768, 4.373], [1.732, 0.548, 12.938], [9.084, 2.923, 12.207], [10.775, 11.328, 1.396], [13.465, 0.804, 4.645], [6.032, 3.772, 0.105], [5.133, 12.549, 4.654], [11.617, 5.023, 13.369], [2.197, 5.667, 2.037], [2.178, 0.168, 2.406], [5.702, 4.542, 10.726], [11.366, 2.393, 9.787], [3.705, 12.206, 8.221], [14.233, 3.278, 0.723], [5.833, 0.449, 1.808], [9.38, 10.489, 12.737], [2.05, 8.823, 8.908], [9.057, 5.151, 9.108], [7.385, 12.269, 10.049], [0.205, 5.915, 11.001], [4.447, 6.667, 7.331], [7.029, 14.353, 12.976], [9.059, 4.408, 2.621], [8.027, 8.572, 7.568], [12.606, 5.874, 2.871], [5.751, 8.548, 10.597]]}}, "run_times": ["melt and quench on a learned NEP in LAMMPS, and an anneal on PET-MAD-S 1.6, 6 runs (100 atoms): 786 to 1,435 s each on 4 vCPUs (AMD EPYC, Intel Xeon).", "r²SCAN+rVV10 relaxation in VASP, 6 runs (100 atoms): 879 to 2,560 s each on 16 vCPUs (AMD EPYC, Intel Xeon).", "r²SCAN response to a field in VASP, with no result, 3 runs: 355 to 14,422 s each on 16 vCPUs (AMD EPYC).", "r²SCAN+rVV10 elastic constants in VASP, 6 runs (100 atoms): 825 to 1,695 s each on 16 vCPUs (AMD EPYC).", "HSE06 levels in VASP, 4 runs (100 atoms): 159 to 236 s each on 16 vCPUs (AMD EPYC, Intel Xeon).", "r²SCAN optical spectrum in VASP, 4 runs (100 atoms): 378 to 780 s each on 16 vCPUs (AMD EPYC, Intel Xeon).", "r²SCAN response to a field in VASP (100 atoms): 3,726 s on 16 vCPUs (Intel Xeon).", "r²SCAN+rVV10 force constants in VASP (100 atoms): 733 s on 16 vCPUs (Intel Xeon)."]}